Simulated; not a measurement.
{"formula": "LuBiO4", "space_group": "C2/c", "property": "pair of antisites", "of": {"defect": "Bi and Lu on each other's sites", "charge": 0}, "method": {"name": "r²SCAN supercell, relaxed in a fixed cell", "program": "dft", "known_error": "It wasn't checked against measurement; in our tests larger cells changed it by up to 0.52 eV, and may change it by more where the two atoms aren't neighbours or leave their sites."}, "notes": ["Two nearby atoms of unlike elements, from among Bi and Lu, were exchanged in a supercell of 72 atoms that repeats every 10.2 Å, and all atoms were relaxed in the fixed cell.", "Only the neutral defect was calculated, though in a crystal with a gap a charged one may cost less.", "The values leave out spin–orbit coupling."], "structure": {"cell": {"a": 7.169, "b": 10.979, "c": 5.201, "beta": 131.8}, "sites": [["Lu", "4e", 0, 0.134, 0.25], ["Bi", "4e", 0, 0.6065, 0.25], ["O", "8f", 0.1824, 0.2807, 0.672], ["O", "8f", 0.248, 0.0279, 0.761]], "relaxed_in": "r²SCAN", "starting_structure": "a calculated one from the Open Quantum Materials Database"}, "values": {"energy_to_exchange_two_nearby_atoms_eV": 1.28}, "ground_state": {"method": "r²SCAN", "program": "dft", "energy_above_hull_meV_per_atom": 0, "magnetic_order": "none"}, "notes_on_the_results": {"notes": ["The cheapest pair is Bi–Lu (3.60 Å), whose exchange takes 1.28 eV.", "The mean distance to the atoms that were nearest to each site goes from 2.06 to 2.17 Å with Lu on Bi's site (4 O, which end at 2.07 to 2.23 Å) and from 2.33 to 2.28 Å with Bi on Lu's site (8 O, which end at 2.05 to 2.59 Å). Those atoms are each site's nearest before the swap, and needn't be so afterwards.", "The crystal's gap in r²SCAN is 0.99 eV, and the swap leaves no level deep in it, and no free electrons or holes. Its filled levels lie up to about 0.1 eV above the valence band.", "A learned potential (PET-OMat) gave DFT its first guesses, and found no other low minimum by pushing the atoms around this pair, leaving aside any in which it goes back. Also relaxed: Bi–Lu (3.89 Å), 0.03 eV higher; Bi–Lu (3.86 Å), 0.11 eV higher; Bi–Lu (3.76 Å), 0.18 eV higher.", "The remaining notes are on the crystal's structure and ground state.", "At its size, the gap in r²SCAN is typically 20 to 40% too narrow, by our tests, and can be under half the real one."]}, "run_times": {"this_property": ["The learned potential PET-OMat, relaxations of a supercell with an antisite pair (72 atoms, 4 defect positions): 68 s on 16 vCPUs (Intel Xeon).", "r²SCAN relaxation in a fixed cell, 5 runs (72 atoms, 16 k-points): from 75 s (5 steps) to 2.0 min (6 steps) on 16 vCPUs (Intel Xeon), summing to 7.8 min.", "r²SCAN single point, 12 runs: from 14 s (12 atoms, 288 k-points) to 3.0 min (72 atoms, 48 k-points) on 16 vCPUs, summing to 17 min.", "r²SCAN single point (12 atoms, 96 k-points): 5 s on 4 vCPUs (AMD EPYC).", "Together these used 6.9 vCPU-hours.", "Its runs, timed or not, include those on the perfect crystal."]}}